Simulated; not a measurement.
{"material": "amorphous Ga₂₂S₃₀Se₂₇Te₂₁", "nominal_atomic_percent": {"Ga": 22.0, "S": 30.0, "Se": 27.0, "Te": 21.0}, "how_its_cells_were_made": "A learned potential (a NEP) cooled 6 melts of about 100 atoms (starting temperature 1200 K) at 0.7 K/ps, under 0.3 GPa, and another, PET-MAD, annealed them. VASP, in r²SCAN+rVV10 without spin, then relaxed each glass's atoms and volume at 0 K. The melts were cooled under a load, which was chosen to bring six trial glasses near their measured densities. So fast a quench leaves more disorder than a real glass has, and the composition may really crystallise or unmix.", "cell": "Number 1 of 6. One cell's values scatter about the glass's.", "atoms_in_the_cell": {"Ga": 22, "S": 30, "Se": 27, "Te": 21}, "structure": {"method": "A learned potential's quench, last relaxed in r²SCAN+rVV10 by our DFT code.", "cubic_cell_side_angstrom": 14.152, "positions_angstrom": {"Ga": [[11.32, 11.08, 9.35], [6.96, 12.17, 3.84], [0.01, 8.54, 10.0], [9.1, 12.19, 1.23], [10.51, 7.53, 10.42], [12.53, 5.16, 10.07], [8.51, 9.08, 3.01], [0.97, 3.34, 11.61], [13.43, 13.31, 3.62], [11.76, 9.65, 2.17], [0.11, 10.9, 7.28], [12.11, 1.56, 10.48], [10.3, 6.41, 2.06], [12.82, 11.73, 0.32], [9.71, 9.92, 12.96], [0.43, 2.69, 8.21], [3.37, 3.68, 9.96], [12.18, 8.45, 7.11], [11.08, 13.47, 12.05], [12.2, 13.82, 7.05], [6.48, 8.73, 5.18], [1.67, 0.12, 6.36]], "S": [[3.29, 13.28, 1.7], [12.85, 3.48, 11.62], [10.0, 10.87, 2.93], [13.18, 13.95, 11.37], [11.34, 6.43, 6.39], [0.15, 13.29, 7.75], [10.19, 11.51, 11.3], [8.94, 8.14, 11.87], [5.25, 13.11, 10.88], [7.7, 13.61, 2.27], [11.73, 14.04, 4.87], [10.05, 1.23, 11.38], [2.05, 5.21, 11.0], [9.22, 5.17, 3.78], [1.54, 7.73, 0.66], [5.29, 6.85, 4.81], [8.0, 11.06, 13.84], [6.39, 10.03, 3.17], [2.22, 10.69, 6.47], [0.1, 4.94, 8.48], [10.6, 12.92, 8.34], [10.54, 9.03, 8.64], [5.63, 10.01, 6.89], [1.75, 1.92, 9.94], [11.82, 9.69, 13.98], [1.44, 13.42, 4.3], [8.48, 1.88, 4.69], [4.98, 2.98, 11.46], [13.5, 11.21, 2.47], [0.17, 8.04, 7.82]], "Se": [[4.81, 12.75, 4.76], [8.55, 7.68, 1.14], [10.22, 5.31, 9.62], [8.77, 8.14, 5.18], [0.95, 11.44, 13.64], [3.47, 13.77, 7.99], [13.68, 10.88, 9.79], [6.87, 1.6, 9.28], [8.41, 3.31, 6.42], [12.41, 10.45, 5.87], [1.45, 5.53, 0.34], [12.49, 3.32, 4.87], [13.55, 0.79, 1.74], [12.18, 7.53, 3.02], [6.65, 4.69, 9.05], [1.86, 2.54, 6.36], [1.63, 2.28, 13.66], [8.97, 1.82, 8.09], [11.01, 4.7, 0.47], [12.79, 7.2, 11.42], [2.09, 8.86, 11.28], [12.26, 2.0, 8.11], [4.63, 4.02, 7.95], [11.11, 13.43, 0.35], [6.91, 7.0, 8.63], [5.27, 8.53, 13.75], [8.65, 12.1, 5.58]], "Te": [[3.24, 6.99, 6.05], [13.39, 5.39, 5.96], [4.19, 2.45, 13.69], [4.8, 7.63, 9.92], [4.38, 13.13, 13.63], [5.64, 13.95, 6.77], [0.05, 4.75, 2.4], [5.48, 10.51, 10.63], [7.31, 3.06, 0.74], [9.81, 3.03, 3.02], [1.85, 8.99, 4.79], [0.92, 2.12, 3.25], [7.34, 11.47, 7.61], [3.7, 1.36, 2.52], [7.53, 13.96, 10.99], [5.33, 6.31, 12.5], [8.89, 4.57, 13.21], [2.84, 10.88, 9.97], [3.68, 8.3, 1.61], [1.96, 13.16, 12.18], [5.13, 4.79, 1.14]]}}, "density": {"method": "The volume that VASP's r²SCAN+rVV10 gave after the learned potential's quench.", "known_error": "It was about 4% under the measured density in 32 chalcogenide glasses and films.", "g_per_cm3": 4.28}, "thermal_conductivity": {"method": "Calculated by the harmonic theory of Allen and Feldman, in r²SCAN+rVV10 without spin, by our plane-wave PAW DFT code. That relaxed the cell's atoms again at its volume, to 0.003 eV/Å, and found its force constants by perturbation theory, at 420 eV and Γ. They were interpolated to 4×4×4 wavevectors. The long-ranged forces of the Born charges are left out in this cell, where the filled and empty levels at that k-point, which may be a defect's, lie within 0.5 eV, and the levels there are smeared by 0.05 eV. A mode's diffusivity sums its couplings to the others by the heat flux, and we gave that sum's delta function a Gaussian's standard deviation of 0.42 meV, which is four spacings of the lower half of the modes. The modes have Bose–Einstein statistics, and the structure is frozen at every temperature. Anharmonicity, the long free paths of sound waves, any electrons' heat and a film's interfaces are left out.", "known_error": "It usually reads low, and it failed its check on changes. For about 35 chalcogenide glasses and films at room temperature, it gave a median of about 0.75 of the measured value, and 0.6 to 1.15 for eight in ten. Most bulk selenides read about 0.7, as did Ge₂Sb₂Te₅, the best-measured film, while one laboratory's films and two Te-rich glasses mostly read high. It followed the changes among bulk Ge–Ga–Se glasses, but among like tellurides it did worse than assuming none. Other temperatures are unchecked, and many such glasses soften or crystallise below 600 K.", "cautions": ["Some of these results are doubtful; see the notes after them."], "at_300_k_w_per_m_k": 0.153, "along_x_y_and_z_at_300_k_w_per_m_k": [0.128, 0.166, 0.164], "by_temperature_w_per_m_k": {"100 K": 0.136, "150 K": 0.145, "200 K": 0.149, "250 K": 0.151, "300 K": 0.153, "400 K": 0.154, "500 K": 0.154, "600 K": 0.155}, "notes_on_the_results": {"cautions": ["In this cell, some interpolated modes away from Γ are imaginary, and are left out."]}}, "run_times": ["r²SCAN+rVV10 relaxation, perturbation theory and Allen–Feldman sums in our DFT code (100 atoms): 2,790 s on 16 vCPUs (AMD EPYC)."]}